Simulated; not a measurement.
{"series": "on several surfaces: Ta(NtBu)(NEt₂)₃ binds at X–H and loses NEt₂ as HNEt₂", "what_changes": "the surface", "about": "These values are gathered from the members' own records, and the series may have further members that aren't given here. A pair of members is compared in the methods that have both. The methods disagree on it if two put it in opposite orders, each by more than any stated margin, and it's otherwise too close to tell if one is within that margin. Signs are counted likewise. A percentage is null where the mean size is within the margin. Agreement between methods doesn't show that they're right.", "quantities": [{"quantity": "the barrier from the lowest earlier minimum on the surface to the saddle, in eV"}, {"quantity": "the largest rise on the whole way from the reactants to the products, any desorption included, in eV", "methods_and_checks": ["Plane-wave PAW DFT on slabs in the DFT code, with no zero-point terms. A learned potential proposed the structures, r²SCAN+rVV10 converged them, and any other method is a single point on those. This sort of step missed our check against measurements. Against 4 measured apparent activation energies, of silanes with silica's OH and of water with Al–CH₃, with zero-point terms added, r²SCAN+rVV10 was off by 0.27 eV on average (31% of their mean size), and too low in 2. On the same structures the error was 0.26 eV (30%) in HSE06-D3(BJ), 0.28 eV (33%) in rev-vdW-DF2, 0.48 eV (56%) in RPBE. Of 5 differences over 0.3 eV between those cases, r²SCAN+rVV10 had the right sign in 3, and was off by 0.45 eV (55%) on average. One reference was measured in supercritical CO₂, and one is our slope through two measured rates. No barrier of a metal precursor, or on a nitride, was checked. As a rough test of energies, one molecule's ligand exchanges in r²SCAN+rVV10 released this share of a whole cycle's measured heat, which includes the film's condensation: 72% for Al₂O₃. RPBE has no dispersion term, so can put a state that dispersion binds, as it does a large adsorbed molecule, far too high. The methods' agreement is therefore also counted without it."], "members": [{"member": "amorphous HfO₂ with 6.7 OH per nm²", "note": "Its own record lists a doubt. It lies at whichever site of one amorphous patch its own search chose, so a difference from another member can be that of their sites. DFT also found a path with no barrier, whose end or products lie higher.", "r²SCAN+rVV10": 0.73, "HSE06-D3(BJ)": 0.64, "rev-vdW-DF2": 0.53, "RPBE": 1.34, "ωB97M-V": 0.82}, {"member": "amorphous InGaZnO₄ with 6.9 OH per nm²", "note": "Its own record lists a doubt. It lies at whichever site of one amorphous patch its own search chose, so a difference from another member can be that of their sites.", "r²SCAN+rVV10": 0.17, "HSE06-D3(BJ)": 0.31, "rev-vdW-DF2": 0.22, "RPBE": 1.97}, {"member": "amorphous Ta₂O₅ with 4.7 OH per nm²", "note": "A path with no barrier was found. The rise from the adsorbed complex is unknown."}, {"member": "hydroxylated hexagonal La₂O₃(0001), with 10.0 OH per nm²", "note": "Its own record lists a doubt.", "r²SCAN+rVV10": 0.32, "HSE06-D3(BJ)": 0.36, "rev-vdW-DF2": 0.25, "RPBE": 2.32, "ωB97M-V": 0.47}, {"member": "hydroxylated monoclinic HfO₂(-111), with 2.3 terminal OH and 2.3 bridging OH per nm²", "note": "Its own record lists a doubt. Its largest rise ends at a product far above its lowest.", "r²SCAN+rVV10": 0.78, "HSE06-D3(BJ)": 0.66, "rev-vdW-DF2": 0.56, "RPBE": 1.75, "ωB97M-V": 0.86}, {"member": "hydroxylated monoclinic HfO₂(001), with 7.6 bridging OH per nm²", "note": "Its own record lists a doubt. Its largest rise ends at a product far above its lowest.", "r²SCAN+rVV10": 1.09, "HSE06-D3(BJ)": 0.96, "rev-vdW-DF2": 0.87, "RPBE": 2.4, "ωB97M-V": 1.3}, {"member": "hydroxylated monoclinic ZrO₂(-111), with 4.5 bridging OH per nm²", "note": "Its own record lists a doubt.", "r²SCAN+rVV10": 0.37, "HSE06-D3(BJ)": 0.27, "rev-vdW-DF2": 0.28, "RPBE": 2.04, "ωB97M-V": 0.48}, {"member": "hydroxylated monoclinic ZrO₂(001), with 7.5 bridging OH per nm²", "note": "Its own record lists a doubt. Its largest rise ends at a product far above its lowest.", "r²SCAN+rVV10": 0.91, "HSE06-D3(BJ)": 0.77, "rev-vdW-DF2": 0.68, "RPBE": 2.16, "ωB97M-V": 1.09}, {"member": "hydroxylated α-Al₂O₃(0001), with 15.3 bridging OH per nm²", "note": "Its own record lists a doubt.", "r²SCAN+rVV10": 1.04, "HSE06-D3(BJ)": 1.08, "rev-vdW-DF2": 1.1, "RPBE": 3.16, "ωB97M-V": 1.05}, {"member": "β-Si₃N₄(0001) with 6.0 NH₂ and 6.0 NH per nm²", "note": "Its own record lists a doubt.", "r²SCAN+rVV10": 1.37, "HSE06-D3(BJ)": 1.41, "rev-vdW-DF2": 1.45, "RPBE": 3.39, "ωB97M-V": 1.43}, {"member": "θ-TaN(0001), with a full layer of NH in the places of the next N", "note": "No path was found."}], "agreement": {"margin": 0.03, "all methods but RPBE": {"on_each_member's_sign": {"agree": 9, "disagree": 0}, "on_each_pair's_order": {"agree": 30, "disagree": 4, "too_close_to_tell": 2}}, "all methods": {"on_each_member's_sign": {"agree": 9, "disagree": 0}, "on_each_pair's_order": {"agree": 23, "disagree": 11, "too_close_to_tell": 2}}, "HSE06-D3(BJ) against r²SCAN+rVV10": {"on_each_member's_sign": {"agree": 9, "disagree": 0}, "on_each_pair's_order": {"agree": 32, "disagree": 3, "too_close_to_tell": 1}, "mean_difference": -0.0356, "mean_absolute_difference_as_percent_of_the_mean_size": 12.4, "mean_absolute_difference_in_changes_between_members_as_percent_of_their_mean_size": 24.2}, "rev-vdW-DF2 against r²SCAN+rVV10": {"on_each_member's_sign": {"agree": 9, "disagree": 0}, "on_each_pair's_order": {"agree": 32, "disagree": 1, "too_close_to_tell": 3}, "mean_difference": -0.0933, "mean_absolute_difference_as_percent_of_the_mean_size": 18.0, "mean_absolute_difference_in_changes_between_members_as_percent_of_their_mean_size": 31.9}, "ωB97M-V against r²SCAN+rVV10": {"on_each_member's_sign": {"agree": 8, "disagree": 0}, "on_each_pair's_order": {"agree": 26, "disagree": 1, "too_close_to_tell": 1}, "mean_difference": 0.111, "mean_absolute_difference_as_percent_of_the_mean_size": 13.5, "mean_absolute_difference_in_changes_between_members_as_percent_of_their_mean_size": 18.6}, "RPBE against r²SCAN+rVV10": {"on_each_member's_sign": {"agree": 9, "disagree": 0}, "on_each_pair's_order": {"agree": 27, "disagree": 9}, "mean_difference": 1.53, "mean_absolute_difference_as_percent_of_the_mean_size": 202.8, "mean_absolute_difference_in_changes_between_members_as_percent_of_their_mean_size": 129.5}}}, {"quantity": "the saddle's energy from the gas, in eV", "methods_and_checks": ["Plane-wave PAW DFT on slabs in the DFT code, with no zero-point terms. A learned potential proposed the structures, r²SCAN+rVV10 converged them, and any other method is a single point on those. This sort of step missed our check against measurements. Against 4 measured apparent activation energies, of silanes with silica's OH and of water with Al–CH₃, with zero-point terms added, r²SCAN+rVV10 was off by 0.27 eV on average (31% of their mean size), and too low in 2. On the same structures the error was 0.26 eV (30%) in HSE06-D3(BJ), 0.28 eV (33%) in rev-vdW-DF2, 0.48 eV (56%) in RPBE. Of 5 differences over 0.3 eV between those cases, r²SCAN+rVV10 had the right sign in 3, and was off by 0.45 eV (55%) on average. One reference was measured in supercritical CO₂, and one is our slope through two measured rates. No barrier of a metal precursor, or on a nitride, was checked. As a rough test of energies, one molecule's ligand exchanges in r²SCAN+rVV10 released this share of a whole cycle's measured heat, which includes the film's condensation: 72% for Al₂O₃. RPBE has no dispersion term, so can put a state that dispersion binds, as it does a large adsorbed molecule, far too high. The methods' agreement is therefore also counted without it."], "members": [{"member": "amorphous HfO₂ with 6.7 OH per nm²", "note": "Its own record lists a doubt. It lies at whichever site of one amorphous patch its own search chose, so a difference from another member can be that of their sites. DFT also found a path with no barrier, whose end or products lie higher.", "r²SCAN+rVV10": -1.7, "HSE06-D3(BJ)": -1.83, "rev-vdW-DF2": -1.31, "RPBE": 1.34, "ωB97M-V": -1.67}, {"member": "amorphous InGaZnO₄ with 6.9 OH per nm²", "note": "Its own record lists a doubt. It lies at whichever site of one amorphous patch its own search chose, so a difference from another member can be that of their sites.", "r²SCAN+rVV10": -1.43, "HSE06-D3(BJ)": -1.38, "rev-vdW-DF2": -1.1, "RPBE": 1.97}, {"member": "amorphous Ta₂O₅ with 4.7 OH per nm²", "note": "A path with no barrier was found."}, {"member": "hydroxylated hexagonal La₂O₃(0001), with 10.0 OH per nm²", "note": "Its own record lists a doubt.", "r²SCAN+rVV10": -1.28, "HSE06-D3(BJ)": -1.54, "rev-vdW-DF2": -0.87, "RPBE": 2.32, "ωB97M-V": -1.22}, {"member": "hydroxylated monoclinic HfO₂(-111), with 2.3 terminal OH and 2.3 bridging OH per nm²", "note": "Its own record lists a doubt. Its largest rise ends at a product far above its lowest.", "r²SCAN+rVV10": -1.73, "HSE06-D3(BJ)": -1.96, "rev-vdW-DF2": -1.27, "RPBE": 1.75, "ωB97M-V": -1.76}, {"member": "hydroxylated monoclinic HfO₂(001), with 7.6 bridging OH per nm²", "note": "Its own record lists a doubt. Its largest rise ends at a product far above its lowest.", "r²SCAN+rVV10": -1.23, "HSE06-D3(BJ)": -1.38, "rev-vdW-DF2": -0.83, "RPBE": 2.4, "ωB97M-V": -1.38}, {"member": "hydroxylated monoclinic ZrO₂(-111), with 4.5 bridging OH per nm²", "note": "Its own record lists a doubt.", "r²SCAN+rVV10": -1.46, "HSE06-D3(BJ)": -1.8, "rev-vdW-DF2": -1.01, "RPBE": 1.98, "ωB97M-V": -1.68}, {"member": "hydroxylated monoclinic ZrO₂(001), with 7.5 bridging OH per nm²", "note": "Its own record lists a doubt. Its largest rise ends at a product far above its lowest.", "r²SCAN+rVV10": -1.21, "HSE06-D3(BJ)": -1.44, "rev-vdW-DF2": -0.87, "RPBE": 2.16, "ωB97M-V": -1.38}, {"member": "hydroxylated α-Al₂O₃(0001), with 15.3 bridging OH per nm²", "note": "Its own record lists a doubt.", "r²SCAN+rVV10": -0.22, "HSE06-D3(BJ)": -0.36, "rev-vdW-DF2": 0.01, "RPBE": 3.16, "ωB97M-V": -0.33}, {"member": "β-Si₃N₄(0001) with 6.0 NH₂ and 6.0 NH per nm²", "note": "Its own record lists a doubt.", "r²SCAN+rVV10": 0.36, "HSE06-D3(BJ)": 0.35, "rev-vdW-DF2": 0.63, "RPBE": 3.39, "ωB97M-V": 0.31}, {"member": "θ-TaN(0001), with a full layer of NH in the places of the next N", "note": "No path was found."}], "agreement": {"margin": 0.03, "all methods but RPBE": {"on_each_member's_sign": {"agree": 8, "disagree": 0, "too_close_to_tell": 1}, "on_each_pair's_order": {"agree": 27, "disagree": 6, "too_close_to_tell": 3}}, "all methods": {"on_each_member's_sign": {"agree": 1, "disagree": 8}, "on_each_pair's_order": {"agree": 27, "disagree": 6, "too_close_to_tell": 3}}, "HSE06-D3(BJ) against r²SCAN+rVV10": {"on_each_member's_sign": {"agree": 9, "disagree": 0}, "on_each_pair's_order": {"agree": 29, "disagree": 2, "too_close_to_tell": 5}, "mean_difference": -0.16, "mean_absolute_difference_as_percent_of_the_mean_size": 14.5, "mean_absolute_difference_in_changes_between_members_as_percent_of_their_mean_size": 19.3}, "rev-vdW-DF2 against r²SCAN+rVV10": {"on_each_member's_sign": {"agree": 8, "disagree": 0, "too_close_to_tell": 1}, "on_each_pair's_order": {"agree": 32, "disagree": 0, "too_close_to_tell": 4}, "mean_difference": 0.364, "mean_absolute_difference_as_percent_of_the_mean_size": 30.9, "mean_absolute_difference_in_changes_between_members_as_percent_of_their_mean_size": 12.4}, "ωB97M-V against r²SCAN+rVV10": {"on_each_member's_sign": {"agree": 8, "disagree": 0}, "on_each_pair's_order": {"agree": 23, "disagree": 2, "too_close_to_tell": 3}, "mean_difference": -0.08, "mean_absolute_difference_as_percent_of_the_mean_size": 8.9, "mean_absolute_difference_in_changes_between_members_as_percent_of_their_mean_size": 14.8}, "RPBE against r²SCAN+rVV10": {"on_each_member's_sign": {"agree": 1, "disagree": 8}, "on_each_pair's_order": {"agree": 32, "disagree": 1, "too_close_to_tell": 3}, "mean_difference": 3.37, "mean_absolute_difference_as_percent_of_the_mean_size": 286.0, "mean_absolute_difference_in_changes_between_members_as_percent_of_their_mean_size": 32.3}}}, {"quantity": "the adsorption energy, in eV", "methods_and_checks": ["Plane-wave PAW DFT on slabs in the DFT code, with no zero-point terms. A learned potential proposed the structures, r²SCAN+rVV10 converged them, and any other method is a single point on those. This sort of step missed our check against measurements. Against 4 measured apparent activation energies, of silanes with silica's OH and of water with Al–CH₃, with zero-point terms added, r²SCAN+rVV10 was off by 0.27 eV on average (31% of their mean size), and too low in 2. On the same structures the error was 0.26 eV (30%) in HSE06-D3(BJ), 0.28 eV (33%) in rev-vdW-DF2, 0.48 eV (56%) in RPBE. Of 5 differences over 0.3 eV between those cases, r²SCAN+rVV10 had the right sign in 3, and was off by 0.45 eV (55%) on average. One reference was measured in supercritical CO₂, and one is our slope through two measured rates. No barrier of a metal precursor, or on a nitride, was checked. As a rough test of energies, one molecule's ligand exchanges in r²SCAN+rVV10 released this share of a whole cycle's measured heat, which includes the film's condensation: 72% for Al₂O₃. RPBE has no dispersion term, so can put a state that dispersion binds, as it does a large adsorbed molecule, far too high. The methods' agreement is therefore also counted without it."], "members": [{"member": "amorphous HfO₂ with 6.7 OH per nm²", "note": "Its own record lists a doubt. It lies at whichever site of one amorphous patch its own search chose, so a difference from another member can be that of their sites.", "r²SCAN+rVV10": -1.73, "HSE06-D3(BJ)": -1.89, "rev-vdW-DF2": -1.33, "RPBE": 1.27, "ωB97M-V": -1.79}, {"member": "amorphous InGaZnO₄ with 6.9 OH per nm²", "note": "Its own record lists a doubt. It lies at whichever site of one amorphous patch its own search chose, so a difference from another member can be that of their sites.", "r²SCAN+rVV10": -1.6, "HSE06-D3(BJ)": -1.68, "rev-vdW-DF2": -1.33, "RPBE": 1.13}, {"member": "amorphous Ta₂O₅ with 4.7 OH per nm²", "note": "It lies at whichever site of one amorphous patch its own search chose, so a difference from another member can be that of their sites.", "r²SCAN+rVV10": -1.67, "HSE06-D3(BJ)": -1.88, "rev-vdW-DF2": -1.43, "RPBE": 0.53, "ωB97M-V": -1.7}, {"member": "hydroxylated hexagonal La₂O₃(0001), with 10.0 OH per nm²", "note": "Its own record lists a doubt.", "r²SCAN+rVV10": -1.6, "HSE06-D3(BJ)": -1.91, "rev-vdW-DF2": -1.12, "RPBE": 2.02, "ωB97M-V": -1.7}, {"member": "hydroxylated monoclinic HfO₂(-111), with 2.3 terminal OH and 2.3 bridging OH per nm²", "note": "Its own record lists a doubt. Its largest rise ends at a product far above its lowest.", "r²SCAN+rVV10": -1.91, "HSE06-D3(BJ)": -2.15, "rev-vdW-DF2": -1.41, "RPBE": 1.63, "ωB97M-V": -1.99}, {"member": "hydroxylated monoclinic HfO₂(001), with 7.6 bridging OH per nm²", "note": "Its own record lists a doubt. Its largest rise ends at a product far above its lowest.", "r²SCAN+rVV10": -1.7, "HSE06-D3(BJ)": -1.9, "rev-vdW-DF2": -1.4, "RPBE": 1.09, "ωB97M-V": -1.81}, {"member": "hydroxylated monoclinic ZrO₂(-111), with 4.5 bridging OH per nm²", "note": "Its own record lists a doubt. In its adsorbed state a bond of the surface's own has already changed.", "r²SCAN+rVV10": -1.5, "HSE06-D3(BJ)": -1.83, "rev-vdW-DF2": -1.03, "RPBE": 2.04, "ωB97M-V": -1.73}, {"member": "hydroxylated monoclinic ZrO₂(001), with 7.5 bridging OH per nm²", "note": "Its own record lists a doubt. Its largest rise ends at a product far above its lowest.", "r²SCAN+rVV10": -1.66, "HSE06-D3(BJ)": -1.88, "rev-vdW-DF2": -1.38, "RPBE": 1.08, "ωB97M-V": -1.76}, {"member": "hydroxylated α-Al₂O₃(0001), with 15.3 bridging OH per nm²", "note": "Its own record lists a doubt.", "r²SCAN+rVV10": -1.26, "HSE06-D3(BJ)": -1.44, "rev-vdW-DF2": -1.09, "RPBE": 0.64, "ωB97M-V": -1.38}, {"member": "β-Si₃N₄(0001) with 6.0 NH₂ and 6.0 NH per nm²", "note": "Its own record lists a doubt.", "r²SCAN+rVV10": -1.01, "HSE06-D3(BJ)": -1.06, "rev-vdW-DF2": -0.82, "RPBE": 0.81, "ωB97M-V": -1.13}, {"member": "θ-TaN(0001), with a full layer of NH in the places of the next N", "note": "Its own record lists a doubt.", "r²SCAN+rVV10": -1.48, "rev-vdW-DF2": -1.13, "RPBE": 1.25}], "agreement": {"margin": 0.03, "all methods but RPBE": {"on_each_member's_sign": {"agree": 11, "disagree": 0}, "on_each_pair's_order": {"agree": 32, "disagree": 6, "too_close_to_tell": 17}}, "all methods": {"on_each_member's_sign": {"agree": 0, "disagree": 11}, "on_each_pair's_order": {"agree": 14, "disagree": 30, "too_close_to_tell": 11}}, "rev-vdW-DF2 against r²SCAN+rVV10": {"on_each_member's_sign": {"agree": 11, "disagree": 0}, "on_each_pair's_order": {"agree": 40, "disagree": 3, "too_close_to_tell": 12}, "mean_difference": 0.332, "mean_absolute_difference_as_percent_of_the_mean_size": 21.3, "mean_absolute_difference_in_changes_between_members_as_percent_of_their_mean_size": 51.5}, "HSE06-D3(BJ) against r²SCAN+rVV10": {"on_each_member's_sign": {"agree": 10, "disagree": 0}, "on_each_pair's_order": {"agree": 33, "disagree": 1, "too_close_to_tell": 11}, "mean_difference": -0.198, "mean_absolute_difference_as_percent_of_the_mean_size": 12.7, "mean_absolute_difference_in_changes_between_members_as_percent_of_their_mean_size": 36.8}, "ωB97M-V against r²SCAN+rVV10": {"on_each_member's_sign": {"agree": 9, "disagree": 0}, "on_each_pair's_order": {"agree": 28, "disagree": 0, "too_close_to_tell": 8}, "mean_difference": -0.106, "mean_absolute_difference_as_percent_of_the_mean_size": 6.8, "mean_absolute_difference_in_changes_between_members_as_percent_of_their_mean_size": 19.5}, "RPBE against r²SCAN+rVV10": {"on_each_member's_sign": {"agree": 0, "disagree": 11}, "on_each_pair's_order": {"agree": 21, "disagree": 26, "too_close_to_tell": 8}, "mean_difference": 2.78, "mean_absolute_difference_as_percent_of_the_mean_size": 178.8, "mean_absolute_difference_in_changes_between_members_as_percent_of_their_mean_size": 271.2}}}, {"quantity": "the reaction energy, in eV", "methods_and_checks": ["Plane-wave PAW DFT on slabs in the DFT code, with no zero-point terms. A learned potential proposed the structures, r²SCAN+rVV10 converged them, and any other method is a single point on those. This sort of step missed our check against measurements. Against 4 measured apparent activation energies, of silanes with silica's OH and of water with Al–CH₃, with zero-point terms added, r²SCAN+rVV10 was off by 0.27 eV on average (31% of their mean size), and too low in 2. On the same structures the error was 0.26 eV (30%) in HSE06-D3(BJ), 0.28 eV (33%) in rev-vdW-DF2, 0.48 eV (56%) in RPBE. Of 5 differences over 0.3 eV between those cases, r²SCAN+rVV10 had the right sign in 3, and was off by 0.45 eV (55%) on average. One reference was measured in supercritical CO₂, and one is our slope through two measured rates. No barrier of a metal precursor, or on a nitride, was checked. As a rough test of energies, one molecule's ligand exchanges in r²SCAN+rVV10 released this share of a whole cycle's measured heat, which includes the film's condensation: 72% for Al₂O₃. RPBE has no dispersion term, so can put a state that dispersion binds, as it does a large adsorbed molecule, far too high. The methods' agreement is therefore also counted without it."], "members": [{"member": "amorphous HfO₂ with 6.7 OH per nm²", "note": "Its own record lists a doubt. In RPBE another of its products lies lower. It lies at whichever site of one amorphous patch its own search chose, so a difference from another member can be that of their sites.", "r²SCAN+rVV10": -2.03, "HSE06-D3(BJ)": -2.27, "rev-vdW-DF2": -1.72, "RPBE": -0.47, "ωB97M-V": -2.13}, {"member": "amorphous InGaZnO₄ with 6.9 OH per nm²", "note": "Its own record lists a doubt. It lies at whichever site of one amorphous patch its own search chose, so a difference from another member can be that of their sites.", "r²SCAN+rVV10": -2.63, "HSE06-D3(BJ)": -2.6, "rev-vdW-DF2": -2.29, "RPBE": -0.52}, {"member": "amorphous Ta₂O₅ with 4.7 OH per nm²", "note": "In RPBE another of its products lies lower. It lies at whichever site of one amorphous patch its own search chose, so a difference from another member can be that of their sites.", "r²SCAN+rVV10": -2.1, "HSE06-D3(BJ)": -2.39, "rev-vdW-DF2": -1.83, "RPBE": -0.42, "ωB97M-V": -2.24}, {"member": "hydroxylated hexagonal La₂O₃(0001), with 10.0 OH per nm²", "note": "Its own record lists a doubt.", "r²SCAN+rVV10": -2.27, "HSE06-D3(BJ)": -2.62, "rev-vdW-DF2": -1.93, "RPBE": -0.28, "ωB97M-V": -2.33}, {"member": "hydroxylated monoclinic HfO₂(-111), with 2.3 terminal OH and 2.3 bridging OH per nm²", "note": "Its own record lists a doubt. In RPBE another of its products lies lower. Its largest rise ends at a product far above its lowest.", "r²SCAN+rVV10": -2.73, "HSE06-D3(BJ)": -2.96, "rev-vdW-DF2": -2.13, "RPBE": 0.32, "ωB97M-V": -2.89}, {"member": "hydroxylated monoclinic HfO₂(001), with 7.6 bridging OH per nm²", "note": "Its own record lists a doubt. Its largest rise ends at a product far above its lowest.", "r²SCAN+rVV10": -2.61, "HSE06-D3(BJ)": -2.8, "rev-vdW-DF2": -2.11, "RPBE": 0.42, "ωB97M-V": -2.9}, {"member": "hydroxylated monoclinic ZrO₂(-111), with 4.5 bridging OH per nm²", "note": "Its own record lists a doubt.", "r²SCAN+rVV10": -2.66, "HSE06-D3(BJ)": -3.06, "rev-vdW-DF2": -2.18, "RPBE": -0.11, "ωB97M-V": -2.8}, {"member": "hydroxylated monoclinic ZrO₂(001), with 7.5 bridging OH per nm²", "note": "Its own record lists a doubt. In RPBE another of its products lies lower. Its largest rise ends at a product far above its lowest.", "r²SCAN+rVV10": -2.57, "HSE06-D3(BJ)": -2.78, "rev-vdW-DF2": -2.1, "RPBE": 0.43, "ωB97M-V": -2.84}, {"member": "hydroxylated α-Al₂O₃(0001), with 15.3 bridging OH per nm²", "note": "Its own record lists a doubt.", "r²SCAN+rVV10": -1.86, "HSE06-D3(BJ)": -2.08, "rev-vdW-DF2": -1.6, "RPBE": 0.44, "ωB97M-V": -2.04}, {"member": "β-Si₃N₄(0001) with 6.0 NH₂ and 6.0 NH per nm²", "note": "Its own record lists a doubt.", "r²SCAN+rVV10": -0.75, "HSE06-D3(BJ)": -0.93, "rev-vdW-DF2": -0.58, "RPBE": 0.59, "ωB97M-V": -0.86}, {"member": "θ-TaN(0001), with a full layer of NH in the places of the next N", "note": "Its own record lists a doubt.", "r²SCAN+rVV10": -1.42, "rev-vdW-DF2": -1.06, "RPBE": 1.18}], "agreement": {"margin": 0.03, "all methods but RPBE": {"on_each_member's_sign": {"agree": 11, "disagree": 0}, "on_each_pair's_order": {"agree": 44, "disagree": 7, "too_close_to_tell": 4}}, "all methods": {"on_each_member's_sign": {"agree": 5, "disagree": 6}, "on_each_pair's_order": {"agree": 26, "disagree": 23, "too_close_to_tell": 6}}, "rev-vdW-DF2 against r²SCAN+rVV10": {"on_each_member's_sign": {"agree": 11, "disagree": 0}, "on_each_pair's_order": {"agree": 48, "disagree": 2, "too_close_to_tell": 5}, "mean_difference": 0.373, "mean_absolute_difference_as_percent_of_the_mean_size": 17.4, "mean_absolute_difference_in_changes_between_members_as_percent_of_their_mean_size": 21.7}, "HSE06-D3(BJ) against r²SCAN+rVV10": {"on_each_member's_sign": {"agree": 10, "disagree": 0}, "on_each_pair's_order": {"agree": 39, "disagree": 2, "too_close_to_tell": 4}, "mean_difference": -0.228, "mean_absolute_difference_as_percent_of_the_mean_size": 10.5, "mean_absolute_difference_in_changes_between_members_as_percent_of_their_mean_size": 20.0}, "ωB97M-V against r²SCAN+rVV10": {"on_each_member's_sign": {"agree": 9, "disagree": 0}, "on_each_pair's_order": {"agree": 33, "disagree": 2, "too_close_to_tell": 1}, "mean_difference": -0.161, "mean_absolute_difference_as_percent_of_the_mean_size": 7.4, "mean_absolute_difference_in_changes_between_members_as_percent_of_their_mean_size": 13.3}, "RPBE against r²SCAN+rVV10": {"on_each_member's_sign": {"agree": 5, "disagree": 6}, "on_each_pair's_order": {"agree": 32, "disagree": 18, "too_close_to_tell": 5}, "mean_difference": 2.29, "mean_absolute_difference_as_percent_of_the_mean_size": 106.7, "mean_absolute_difference_in_changes_between_members_as_percent_of_their_mean_size": 106.6}}}]}